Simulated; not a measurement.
{"formula": "BiScO4", "space_group": "P2/c", "property": "phonon spectrum", "method": {"name": "harmonic phonons by finite displacements in r²SCAN", "program": "The DFT code for the forces and phonopy 4.13 for the interpolation, with our own scripts for the force constants and sums", "known_error": "In our tests of r²SCAN on insulators without moments, the highest optical frequency at Γ, without any longitudinal shift, was typically 1.3% from the measured one (91 crystals) and the entropy at 298 K 1.2% (62), with nine in ten within about 6 and 4%, but one soft polar mode was 30% too low."}, "notes": ["The force constants are from frozen waves at 8 distinct wavevectors, on a superlattice that is at least 9 Å across.", "The LO–TO splitting is from Born charges and ε∞ found by perturbation theory with r²SCAN.", "The optical frequencies at Γ are without the shift of the longitudinal modes.", "On a superlattice under 10 Å across the displacements may be off by 5% or more, since it has few of the long waves on which they rest.", "The sums over the modes are given whether or not the crystal survives to each temperature, and leave out anharmonicity and thermal expansion.", "An instability between the calculated wavevectors could be missed, as could a weak one to a uniform strain.", "The Debye temperature is that of a Debye spectrum with the same mean frequency, and can lie far from the usual one, which rests on the sound waves.", "The dispersion's lines are in the reciprocal axes of the conventional cell, and run from Γ up to the wave that doubles the primitive cell. A point with * is interpolated, which is least sure for the lowest branches, and can make a real mode imaginary. At ζ = 0 the longitudinal modes have their shift for that direction. On a superlattice under 10 Å across, a low mode with * can be off by half or more, as one was in our test of HfVGe.", "Wavevectors q are in the reciprocal axes of the conventional cell.", "The vibrations are calculated without spin–orbit coupling, which can shift them with such heavy atoms.", "The remaining notes are on the crystal's structure and ground state.", "The gap in r²SCAN is typically 20 to 30% too narrow, by our tests."], "values": {"has_imaginary_modes": false, "highest_frequency_cm-1": 694, "optical_frequencies_at_gamma_cm-1": [117, 119, 151, 157, 186, 194, 210, 220, 231, 252, 255, 269, 279, 291, 324, 352, 355, 366, 388, 423, 428, 436, 438, 460, 462, 509, 535, 571, 577, 594, 603, 610, 674], "highest_longitudinal_frequency_at_gamma_cm-1": 689, "frequencies_at_zone_boundary_cm-1": {"q = (1/2, 1/2, 0)": [68, 71, 99, 119, 139, 168, 172, 188, 194, 205, 221, 248, 255, 264, 268, 275, 298, 326, 340, 368, 404, 409, 415, 421, 433, 451, 467, 474, 509, 550, 577, 586, 598, 598, 666, 694], "q = (0, 1/2, 0)": [72, 78, 100, 115, 118, 155, 165, 188, 205, 213, 239, 251, 258, 267, 280, 284, 292, 318, 336, 343, 379, 398, 412, 422, 451, 455, 463, 518, 525, 546, 568, 597, 604, 606, 666, 670], "q = (0, 0, 1/2)": [73, 73, 100, 100, 131, 131, 176, 176, 196, 196, 224, 224, 253, 253, 283, 283, 313, 313, 335, 335, 409, 409, 432, 432, 437, 437, 475, 475, 533, 533, 578, 578, 634, 634, 658, 658], "q = (1/2, 0, 1/2)": [77, 77, 104, 104, 152, 152, 158, 158, 212, 212, 227, 227, 255, 255, 286, 286, 306, 306, 326, 326, 419, 419, 434, 434, 441, 441, 473, 473, 509, 509, 543, 543, 636, 636, 665, 665], "q = (1/2, 0, 0)": [84, 100, 112, 125, 132, 152, 184, 190, 198, 200, 214, 223, 227, 258, 275, 281, 298, 317, 337, 355, 367, 379, 440, 441, 442, 460, 465, 487, 511, 515, 553, 562, 629, 632, 677, 687], "q = (0, 1/2, 1/2)": [89, 89, 123, 123, 155, 155, 190, 190, 197, 197, 219, 219, 260, 260, 283, 283, 308, 308, 325, 325, 416, 416, 432, 432, 441, 441, 490, 490, 520, 520, 566, 566, 639, 639, 661, 661], "q = (1/2, 1/2, 1/2)": [90, 90, 105, 105, 131, 131, 176, 176, 211, 211, 214, 214, 258, 258, 273, 273, 330, 330, 344, 344, 421, 421, 435, 435, 448, 448, 480, 480, 499, 499, 550, 550, 626, 626, 666, 666]}, "dispersion_cm-1": {"(ζ, 0, 0)": {"ζ = 0": [0, 0, 0, 117, 119, 151, 157, 186, 196, 220, 231, 252, 252, 255, 269, 279, 291, 332, 352, 355, 374, 388, 423, 428, 438, 445, 459, 499, 509, 571, 577, 594, 603, 610, 674, 686], "ζ = 1/4*": [56, 61, 90, 118, 122, 157, 164, 186, 196, 206, 229, 234, 241, 260, 273, 289, 291, 319, 347, 354, 372, 383, 429, 436, 441, 449, 461, 506, 508, 531, 567, 571, 620, 628, 675, 687], "ζ = 1/2": [84, 100, 112, 125, 132, 152, 184, 190, 198, 200, 214, 223, 227, 258, 275, 281, 298, 317, 337, 355, 367, 379, 440, 441, 442, 460, 465, 487, 511, 515, 553, 562, 629, 632, 677, 687]}, "(0, ζ, 0)": {"ζ = 0": [0, 0, 0, 117, 119, 151, 157, 186, 194, 210, 220, 231, 255, 269, 279, 291, 316, 324, 352, 355, 366, 388, 423, 436, 438, 459, 462, 500, 535, 566, 571, 579, 594, 610, 665, 674], "ζ = 1/4*": [40, 52, 76, 113, 138, 140, 158, 190, 200, 220, 224, 237, 258, 265, 278, 286, 312, 322, 341, 351, 373, 396, 409, 438, 444, 454, 462, 510, 530, 554, 569, 595, 596, 608, 665, 672], "ζ = 1/2": [72, 78, 100, 115, 118, 155, 165, 188, 205, 213, 239, 251, 258, 267, 280, 284, 292, 318, 336, 343, 379, 398, 412, 422, 451, 455, 463, 518, 525, 546, 568, 597, 604, 606, 666, 670]}, "(0, 0, ζ)": {"ζ = 0": [0, 0, 0, 117, 119, 157, 165, 186, 194, 211, 220, 231, 252, 255, 269, 279, 291, 336, 352, 355, 388, 423, 428, 432, 438, 438, 459, 508, 509, 571, 577, 594, 603, 610, 656, 674], "ζ = 1/4*": [44, 54, 78, 119, 125, 144, 169, 177, 179, 202, 208, 245, 257, 261, 266, 287, 311, 318, 341, 348, 394, 420, 426, 433, 436, 440, 463, 498, 515, 555, 573, 586, 615, 634, 650, 670], "ζ = 1/2": [73, 73, 100, 100, 131, 131, 176, 176, 196, 196, 224, 224, 253, 253, 283, 283, 313, 313, 335, 335, 409, 409, 432, 432, 437, 437, 475, 475, 533, 533, 578, 578, 634, 634, 658, 658]}}, "density_of_states": {"bin_width_cm-1": 40, "percent_of_modes": [0, 3, 7, 6, 9, 7, 9, 8, 6, 2, 10, 9, 5, 5, 4, 5, 5, 1]}, "mean_frequency_cm-1": 348, "mean_frequency_by_element_cm-1": {"Bi": 154, "Sc": 268, "O": 416}, "debye_temperature_of_the_mean_frequency_K": 667, "widest_gap_cm-1": 0, "zero_point_energy_meV_per_atom": 64.6, "vibrational_free_energy_meV_per_atom": {"50 K": 64, "100 K": 63, "200 K": 54, "298 K": 38, "600 K": -48, "1000 K": -217}, "vibrational_entropy_J_per_K_mol_atoms": {"50 K": 1.1, "100 K": 4.4, "200 K": 12.3, "298 K": 19.2, "600 K": 34.4, "1000 K": 46.6}, "isochoric_heat_capacity_J_per_K_mol_atoms": {"50 K": 2.6, "100 K": 7.5, "200 K": 15.3, "298 K": 19.3, "600 K": 23.3, "1000 K": 24.3}, "isochoric_specific_heat_at_298_K_J_per_g_K": 0.365, "mean_on_site_force_constant_N_per_m": {"Bi": 437, "Sc": 219, "O": 186}, "rms_displacement_along_one_axis_at_298_K_Å": {"Bi": 0.059, "Sc": 0.068, "O": 0.081}, "rms_displacement_along_one_axis_at_0_K_Å": {"Bi": 0.027, "Sc": 0.041, "O": 0.056}, "rms_displacement_by_axis_at_298_K_Å": {"Bi": {"a": 0.061, "b": 0.06, "c": 0.057}, "Sc": {"a": 0.067, "b": 0.071, "c": 0.066}, "O": {"a": 0.083, "b": 0.082, "c": 0.078}}}, "structure": {"cell": {"a": 4.903, "b": 5.804, "c": 5.324, "beta": 91.31}, "sites": [["Bi", "2e", 0, 0.1751, 0.25], ["Sc", "2f", 0.5, 0.6643, 0.25], ["O", "4g", 0.2291, 0.1057, 0.9253], ["O", "4g", 0.2723, 0.3964, 0.4205]], "relaxed_in": "r²SCAN", "starting_structure": "a calculated one from the Open Quantum Materials Database"}, "ground_state": {"method": "r²SCAN", "program": "dft", "energy_above_hull_meV_per_atom": 23, "magnetic_order": "none"}, "notes_on_the_results": {"notes": ["The zone's boundary is listed only where a wave doubles the cell. The softest mode there has 73% of its kinetic energy on Bi, 16% on Sc and 11% on O.", "The spectrum has no gap wider than 6 cm⁻¹."]}, "run_times": {"this_property": ["r²SCAN single point (12 atoms, 192 k-points): 24 s on 4 vCPUs (AMD EPYC).", "r²SCAN single point, 84 runs: from 10 s (12 atoms, 192 k-points) to 48 s (24 atoms, 96 k-points) on 16 vCPUs, summing to 31 min.", "r²SCAN DFPT permittivity and Born charges with their ground state (12 atoms, 96 k-points, further k-points of its own for the field's response): 43 s on 16 vCPUs (AMD EPYC).", "phonopy, phonon spectrum and thermal properties from given force constants (12 atoms): 10 s on 4 vCPUs (Intel Xeon).", "phonopy, phonon density of states from given force constants (12 atoms): 3 s on 4 vCPUs (Intel Xeon).", "phonopy, phonon dispersion from given force constants (12 atoms): 1 s on 4 vCPUs (Intel Xeon).", "Together these used 8.4 vCPU-hours."]}}